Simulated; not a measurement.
{"formula": "RbTlCuCl4", "space_group": "P2_1/m", "property": "Bader charges", "method": {"name": "r²SCAN+U+rVV10 (U = 3 eV on Cu), with Bader's analysis of the density", "program": "our DFT code", "known_error": "In our tests on over 100 crystals, our DFT code's and VASP's mean charges of an element differed by 0.01 e in the median, and by about 0.3 e at most, in perchlorates, where our DFT code's match a calculation with all the electrons."}, "notes": ["A Bader charge is not an oxidation state: in a salt it's usually smaller, and in an alloy it also counts how the atoms share the space.", "Our own script averages the atoms' charges, and gives any maximum of the density on a bond between two like atoms of a non-metal or metalloid to those atoms.", "The values leave out spin–orbit coupling.", "The remaining notes are on the crystal's structure and ground state.", "In our tests on five chlorides and bromides, the gap in r²SCAN with a U was up to 1.5 eV too narrow.", "r²SCAN+U+rVV10 can choose the wrong magnetic order, or give one to a crystal that really has none.", "Where Cu is beyond divalent, the gap and the moments can be false: r²SCAN with a U gave both to LaCuO₃, whose films are paramagnetic metals (Wang et al., arXiv:2504.07369, 2025)."], "caution": "The crystal's structure or ground state is in some doubt; see the notes after the results.", "structure": {"cell": {"a": 6.526, "b": 7.138, "c": 9.162, "beta": 111.6}, "sites": [["Rb", "2e", 0.2026, 0.25, 0.0496], ["Tl", "2e", 0.2819, 0.25, 0.5732], ["Cu", "2e", 0.7783, 0.25, 0.2105], ["Cl", "2e", 0.619, 0.25, 0.385], ["Cl", "2e", 0.6532, 0.25, 0.9482], ["Cl", "4f", 0.0096, 0.0103, 0.7265]], "relaxed_in": "r²SCAN+U+rVV10 (U = 3 eV on Cu)", "starting_structure": "a calculated one from the Alexandria database"}, "values": {"mean_charges_e": {"Rb": 0.86, "Tl": 0.79, "Cu": 0.94, "Cl": -0.65}, "mean_basin_volumes_Å3": {"Rb": 26.7, "Tl": 32.1, "Cu": 12.6, "Cl": 31.8}}, "ground_state": {"method": "r²SCAN+U+rVV10", "program": "our DFT code", "energy_above_hull_meV_per_atom": 54, "magnetic_order": "antiferromagnetic", "kind_of_order_is_decided_in_this_method": false}, "notes_on_the_results": {"notes": ["The remaining notes are on the crystal's structure and ground state.", "The magnetic order is undecided, since the lowest states are too close to rank with confidence.", "The gap depends on the order: in r²SCAN+U+rVV10 and on the same k-points, another state, with a net moment of 1.0 μB per formula unit, has a gap that is 0.11 eV narrower."]}, "run_times": {"this_property": ["Our DFT code, r²SCAN+U+rVV10 single point with Bader charges (28 atoms, 48 k-points, spin-polarised): 78 s on 16 vCPUs (Intel Xeon)."]}}